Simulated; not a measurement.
{"formula": "CaCuAgGa2", "space_group": "I-4m2", "property": "plasma frequency and Fermi velocity", "method": {"name": "r²SCAN", "program": "The DFT code and BoltzTraP2 26.3.1", "known_error": "In our tests on 28 metals, its plasma frequencies missed the measured ones by 13% in the median and were mostly too high, most of all in the magnets Fe and FeSn, at 1.7 and 2.6 times the measured."}, "notes": ["BoltzTraP2 interpolated the bands from 180 irreducible k-points. The sums over the Fermi surface are at 300 K, without spin–orbit coupling. The plasma frequency is Drude's, unscreened. All electrons are taken to have one mean free path λ, which isn't calculated. Correlations that make electrons heavier are left out."], "structure": {"cell": {"a": 4.281, "c": 10.414}, "sites": [["Ca", "2a", 0, 0, 0], ["Cu", "2c", 0, 0.5, 0.25], ["Ag", "2d", 0, 0.5, 0.75], ["Ga", "4e", 0, 0, 0.3795]], "relaxed_in": "r²SCAN", "starting_structure": "a calculated one from the Alexandria database"}, "values": {"plasma_frequency_eV": 6.37, "rms_fermi_velocity_1e5_m_per_s": 8.05, "resistivity_times_mean_free_path_1e-16_ohm_m2": 10.2, "lowest_plasma_frequency_eV": 6.18, "highest_plasma_frequency_eV": 6.74, "resistivity_times_mean_free_path_along_best_axis_1e-16_ohm_m2": 10.2, "resistivity_times_mean_free_path_along_worst_axis_1e-16_ohm_m2": 10.2}, "ground_state": {"method": "r²SCAN", "program": "dft", "energy_above_hull_meV_per_atom": 71, "magnetic_order": "none"}, "notes_on_the_results": {"notes": ["The plasma frequency is 6.18 eV in the ab plane and 6.74 along c, with a root mean square of 6.37. On their own k-mesh, these sums have 0.46 states per eV and atom at the Fermi level."]}, "run_times": {"this_property": ["r²SCAN single point with band energies, 3 runs (5 atoms, 512 k-points): from 16 s (bands at 89 k-points) to 34 s (bands at 320 k-points) on 4 vCPUs (AMD EPYC), summing to 73 s.", "BoltzTraP2, band interpolation and Boltzmann transport, 2 runs (5 atoms, 4 bands): 11 s (89 irreducible k-points) and 12 s (180 irreducible k-points) on 4 vCPUs (AMD EPYC).", "Together these used 6.4 vCPU-minutes."]}}